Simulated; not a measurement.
{"formula": "C8H30N4O12P4", "space_group": "P-1", "property": "relaxed structure and formation energy", "method": {"name": "r²SCAN+rVV10", "program": "dft", "known_error": "On molecular and organic crystals with hydrogen in our tests, none with a Hubbard U, it put 14 formation energies 0.1 eV per atom below their measured enthalpies, and made volumes 5% too small, on average. Its competing phases and elements may have used any of our builds. Put on one zero, their energies agreed within 0.13 meV per atom in nine of ten, but about one magnetic run in fifty ended in another state."}, "notes": ["The hull is built from a list of measured and predicted phases of these elements, in the same method. Most of those were relaxed by a learned potential and then loosely by DFT, which in a few left the potential's cell as it was.", "The formation energy leaves out zero-point energy, which matters with so much hydrogen, and in our tests those of compounds rich in N–H bonds lay 0.06 to 0.19 eV per atom below their measured enthalpies.", "The cohesive energy is relative to free atoms, and not to free molecules.", "An organic compound can lie far above the hull and still keep, since its bonds change only over high barriers.", "The groups are judged by their atoms' distances, and leave out bonds to metals.", "A label such as C1 counts that element's sites, in the structure's order.", "The formation energy is relative to graphite, H₂ molecules, black P (measured enthalpies usually start from red P or else from white P, which lies higher), O₂ molecules and N₂ molecules.", "Our list of phases has no other structure of this formula, so none was compared.", "In a crystal of molecules, the gap in r²SCAN+rVV10 was typically 35 to 45% narrower than by G₀W₀ in our tests."], "structure": {"cell": {"a": 5.647, "b": 8.02, "c": 10.493, "alpha": 72.51, "beta": 79.27, "gamma": 85.34}, "sites": [["C", "2i", 0.0797, 0.0762, 0.4586], ["C", "2i", 0.2734, 0.0499, 0.9049], ["C", "2i", 0.3103, 0.2327, 0.9129], ["C", "2i", 0.3675, 0.3726, 0.7752], ["H", "2i", 0.0293, 0.1928, 0.4919], ["H", "2i", 0.0172, 0.4821, 0.7545], ["H", "2i", 0.0581, 0.2976, 0.7198], ["H", "2i", 0.1234, 0.8453, 0.6962], ["H", "2i", 0.1138, 0.0098, 0.2793], ["H", "2i", 0.1217, 0.0484, 0.8545], ["H", "2i", 0.1585, 0.2249, 0.2561], ["H", "2i", 0.1484, 0.2765, 0.9712], ["H", "2i", 0.1867, 0.4744, 0.6039], ["H", "2i", 0.2686, 0.0433, 0.4651], ["H", "2i", 0.2339, 0.9604, 1.0069], ["H", "2i", 0.2666, 0.5394, 1.0105], ["H", "2i", 0.4333, -0.0001, 0.8507], ["H", "2i", 0.4583, 0.2283, 0.9676], ["H", "2i", 0.4929, 0.7545, 0.5109], ["P", "2i", 0.3801, 0.6971, 0.3404], ["P", "2i", 0.4449, 0.5807, 0.7972], ["O", "2i", 0.217, 0.8204, 0.2532], ["O", "2i", 0.2427, 0.6081, 0.9163], ["O", "2i", 0.2628, 0.5385, 0.4408], ["O", "2i", 0.3072, 0.4387, 0.1631], ["O", "2i", 0.4067, 0.7283, 0.6738], ["O", "2i", 0.4867, 0.196, 0.5901], ["N", "2i", 0.0548, 0.1189, 0.3138], ["N", "2i", 0.1472, 0.4104, 0.7092]], "relaxed_in": "r²SCAN+rVV10", "before_relaxation": {"source": "a measured one from the Crystallography Open Database", "space_group": "P-1", "cell": {"a": 5.694, "b": 8.172, "c": 10.622, "alpha": 72.75, "beta": 79.07, "gamma": 84.78}, "sites": [["C", "2i", 0.0801, 0.074, 0.4598], ["C", "2i", 0.2755, 0.0584, 0.9001], ["C", "2i", 0.3154, 0.2366, 0.9086], ["C", "2i", 0.3716, 0.3749, 0.7732], ["H", "2i", 0.0329, 0.1732, 0.4924], ["H", "2i", 0.0469, 0.4776, 0.7473], ["H", "2i", 0.0842, 0.3138, 0.7174], ["H", "2i", 0.0918, 0.8523, 0.693], ["H", "2i", 0.1038, 0.0259, 0.2869], ["H", "2i", 0.1404, 0.0633, 0.8569], ["H", "2i", 0.1534, 0.2033, 0.2695], ["H", "2i", 0.1732, 0.2742, 0.9606], ["H", "2i", 0.1918, 0.4662, 0.6216], ["H", "2i", 0.245, 0.0419, 0.4705], ["H", "2i", 0.2455, 0.9807, 0.9887], ["H", "2i", 0.27, 0.545, 0.991], ["H", "2i", 0.4154, 0.0189, 0.8495], ["H", "2i", 0.4467, 0.2282, 0.9568], ["H", "2i", 0.481, 0.755, 0.4954], ["P", "2i", 0.3776, 0.6937, 0.342], ["P", "2i", 0.444, 0.5789, 0.7974], ["O", "2i", 0.2152, 0.8165, 0.2582], ["O", "2i", 0.2428, 0.6033, 0.916], ["O", "2i", 0.2635, 0.539, 0.4405], ["O", "2i", 0.3107, 0.44, 0.1643], ["O", "2i", 0.402, 0.7236, 0.6771], ["O", "2i", 0.4909, 0.2035, 0.588], ["N", "2i", 0.0593, 0.117, 0.3165], ["N", "2i", 0.1509, 0.4119, 0.7082]]}}, "values": {"formation_energy_eV_per_atom": -0.827, "energy_above_hull_meV_per_atom": 79, "cohesive_energy_eV_per_atom": 4.26, "band_gap_eV": 6.38, "gap_is_direct": true, "least_direct_gap_eV": 6.38, "density_g_per_cm3": 1.86, "volume_Å3_per_atom": 7.67, "magnetic_order": "none", "covalent_groups_of_non_metals_per_formula_unit": {"C2H10N2": 1, "C3H10NO6P2": 2}, "dimensions_of_bonding": 0, "is_polar": false, "nearest_neighbours_Å": {"H–O": 1.0, "H–N": 1.03, "C–H": 1.09, "C–N": 1.48, "P–O": 1.5}, "neighbours": {"C1": "2 H at 1.09 Å (109° apart), 1 N at 1.48 Å and 1 C at 1.52 Å (N–C–C 109°)", "C2": "3 H at 1.09 Å and 1 C at 1.53 Å", "C3": "2 H at 1.09 and 1.10 Å (107° apart) and 2 C at 1.53 and 1.54 Å (C–C–C 115°)", "C4": "1 N at 1.50 Å, 1 C at 1.54 Å (N–C–C 109°) and 2 P at 1.85 and 1.86 Å", "H1, H6, H8, H10, H11, H13 and H14": "1 C at 1.09 to 1.10 Å", "H2": "1 N at 1.03 Å, facing 1 O at 2.01 Å (N–H···O 161°)", "H3, H4 and H7": "1 N at 1.04 Å, facing 1 O at 1.80 to 1.88 Å (N–H···O 151 to 171°)", "H5 and H9": "1 N at 1.05 to 1.06 Å, facing 1 O at 1.62 to 1.66 Å (N–H···O 170°)", "H12 and H15": "1 O at 1.00 Å, facing 1 O at 1.61 to 1.64 Å (O–H···O 162 to 177°)", "P1 and P2": "3 O at 1.50 to 1.59 Å and 1 C at 1.85 to 1.86 Å", "O1, O3, O4 and O5": "1 P at 1.50 to 1.52 Å", "O2 and O6": "1 H at 1.00 Å and 1 P at 1.58 to 1.59 Å", "N1 and N2": "3 H at 1.03 to 1.06 Å and 1 C at 1.48 to 1.50 Å"}, "lowest_mixture_of_other_formulas": [{"formula": "(NH4)4P4O12", "space_group": "Cmce", "share_of_atoms": 0.621, "formation_energy_eV_per_atom": -1.334, "structure_is_from": "the Materials Project"}, {"formula": "CH4", "space_group": "I-43m", "share_of_atoms": 0.302, "formation_energy_eV_per_atom": -0.258, "structure_is_from": "the Materials Project"}, {"formula": "C", "share_of_atoms": 0.078}], "energy_above_that_mixture_meV_per_atom": 79}, "measured": ["Measured at 298 K: a = 5.694 Å, b = 8.172 Å, c = 10.622 Å, α = 72.75°, β = 79.07° and γ = 84.78° (Chen et al., CrystEngComm, 2010; COD 7238265). The relaxed volume is 3.9% smaller. In the measured cell, the relaxed fractional coordinates put every atom but H within 0.08 Å of its measured place, and every H within 0.22 Å. A measured place of H is often rough, above all where it was found with X-rays, which hardly see H and put it too near the atom that it is bonded to.", "Measured: volume 7.98 Å³/atom (298 K, diffraction)."], "notes_on_the_results": {"notes": ["DFT reaches this structure both by itself and after a learned potential has taken the relaxation's first steps. No distortion of lower symmetry was looked for, except any that an order of spins or orbitals brings, so the crystal may be unstable against one.", "The strongest bonds, judged by their lengths, form separate C₃H₁₀P₂O₆N and C₂H₁₀N₂ groups, and the shortest contact between those is H–O at 1.61 Å. That joins two of one kind of part, and not parts of different kinds. Between atoms other than H it is O–O at 2.61 Å.", "The relaxed crystal is itself among the listed phases, and the Materials Project or the COD lists a sample in its space group.", "No moments survive from a start with parallel spins.", "The band gap is direct, at the zone-boundary point k = (0, 0.5, 0). Here k is in the reciprocal axes of the conventional cell."]}, "run_times": {"relaxation_and_ground_state": ["The learned potential PET-MAD, first guess at the structure, which DFT may not use (58 atoms): 42 s on 4 vCPUs (AMD EPYC).", "r²SCAN+rVV10 single point, 2 runs (58 atoms, 24 k-points, spin-polarised): 7 to 10 s each on 16 vCPUs (AMD EPYC).", "r²SCAN+rVV10 relaxation, 4 runs (58 atoms): from 12 s (16 k-points, 6 steps) to 23 s (96 k-points, 2 steps) on 16 vCPUs (AMD EPYC), summing to 74 s.", "r²SCAN+rVV10 single point with band energies, 2 runs (58 atoms, 24 k-points): 12 s (bands at 34 k-points) and 25 s (bands at 113 k-points) on 16 vCPUs (AMD EPYC).", "Together these used 37 vCPU-minutes."]}}